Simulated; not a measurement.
{"formula": "ZnCo4O8", "space_group": "C2/m", "property": "Bader charges", "method": {"name": "r²SCAN+U (U = 2.3 eV on Co), with Bader's analysis of the density", "program": "our DFT code", "known_error": "In our tests on over 100 crystals, our DFT code's and VASP's mean charges of an element differed by 0.01 e in the median, and by about 0.3 e at most, in perchlorates, where our DFT code's match a calculation with all the electrons."}, "notes": ["Sites are numbered by element in the order of the structure's list, and are given only where an element's atoms differ by 0.05 e or more.", "A Bader charge is not an oxidation state: in a salt it's usually smaller, and in an alloy it also counts how the atoms share the space.", "Our own script averages the atoms' charges, and gives any maximum of the density on a bond between two like atoms of a non-metal or metalloid to those atoms.", "The remaining notes are on the crystal's structure and ground state.", "In our tests on oxides, the gap in r²SCAN with a U missed measured ones by 0.5 eV on average, and was about as often too wide as too narrow.", "r²SCAN+U can choose the wrong magnetic order, or give one to a crystal that really has none.", "With a U, an order of the d orbitals can distort a crystal far more than it really does."], "caution": "The crystal's structure or ground state is in some doubt; see the notes after the results.", "values": {"mean_charges_e": {"Zn": 1.43, "Co": 1.59, "O": -0.97}, "charges_of_unlike_sites_e": {"Co1": 1.49, "Co2": 1.56, "Co3": 1.66, "O1": -0.89, "O2": -0.98, "O3": -1.01}, "mean_basin_volumes_Å3": {"Zn": 9.3, "Co": 6.9, "O": 11.9}}, "structure": {"cell": {"a": 9.703, "b": 5.598, "c": 5.787, "beta": 122.82}, "sites": [["Zn", "2a", 0, 0, 0], ["Co", "2c", 0, 0, 0.5], ["Co", "2d", 0, 0.5, 0.5], ["Co", "4f", 0.25, 0.25, 0.5], ["O", "4i", 0.2317, 0, 0.6914], ["O", "4i", 0.2634, 0, 0.2953], ["O", "8j", 0.0216, 0.2446, 0.2958]], "relaxed_in": "r²SCAN+U (U = 2.3 eV on Co)", "starting_structure": "a calculated one from the Alexandria database"}, "ground_state": {"method": "r²SCAN+U", "program": "our DFT code", "energy_above_hull_meV_per_atom": 152, "magnetic_order": "antiferromagnetic"}, "notes_on_the_results": {"notes": ["The remaining notes are on the crystal's structure and ground state.", "The crystal's relaxation began in space group R-3m with 13 atoms in the primitive cell, and didn't keep that symmetry.", "Learned potentials relaxed some other structures of this formula and put them higher, and DFT didn't calculate them, so one may still be lower."]}, "run_times": {"this_property": ["Our DFT code, r²SCAN+U single point with Bader charges (13 atoms, 7×7×7 k-mesh, spin-polarised): 90 s on 16 vCPUs (AMD EPYC)."]}}